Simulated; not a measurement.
{"formula": "Ba2LaBiO6", "space_group": "C2/m", "property": "Seebeck coefficient against doping and temperature", "of": {"carriers": "holes"}, "method": {"name": "Boltzmann equation at a constant relaxation time, on HSE06's bands with spin–orbit coupling, as our own script fitted them to its levels and r²SCAN's", "program": "The DFT code and BoltzTraP2 26.3.1"}, "notes": ["BoltzTraP2 interpolated the bands from 366 k-points that symmetry leaves distinct, and misses further points near the edges by about 2 meV.", "Each mass is that of one parabolic band with as many holes and the same conductivity or Seebeck coefficient.", "The values without an axis are for grains of all orientations side by side. In so low a symmetry the axes are the conductivity's principal ones, which are found anew at each doping and temperature.", "While one sign of carrier conducts, the coefficient depends on how the relaxation time changes with energy, and not on its length. The second set of values has scattering in proportion to the density of states, which in doped crystals missed measurements by more, nearly always falling short, and sometimes had the wrong sign.", "Doping only moves the Fermi level in the static crystal's bands, which is crude at 10²¹ per cm³. Phonon drag and polarons are left out, and whether the crystal can be so doped or so heated isn't calculated.", "The remaining notes are on the crystal's structure and ground state.", "The gap in r²SCAN is typically 20 to 30% too narrow, by our tests."], "caution": "Some of these results are doubtful; see the notes after them.", "structure": {"cell": {"a": 10.715, "b": 6.205, "c": 6.27, "beta": 125.11}, "sites": [["Ba", "4i", 0.2475, 0, 0.739], ["La", "2a", 0, 0, 0], ["Bi", "2d", 0, 0.5, 0.5], ["O", "4i", 0.266, 0, 0.1887], ["O", "8j", 0.043, 0.2613, 0.3099]], "relaxed_in": "r²SCAN", "starting_structure": "a calculated one from the Materials Project"}, "values": {"net_doping_per_cm3": [1e+18, 1e+19, 1e+20, 1e+21], "seebeck_coefficient_microvolt_per_K": {"300 K": [665, 468, 280, 119], "600 K": [765, 567, 370, 181], "900 K": [814, 616, 418, 224]}, "seebeck_coefficient_with_scattering_by_density_of_states_microvolt_per_K": {"300 K": [540, 345, 169, 59], "600 K": [676, 478, 284, 112], "900 K": [743, 545, 348, 160]}, "seebeck_coefficient_by_axis_microvolt_per_K": {"best conducting": {"300 K": [652, 455, 266, 114], "600 K": [762, 563, 366, 178], "900 K": [812, 613, 415, 222]}, "second": {"300 K": [664, 467, 277, 108], "600 K": [753, 555, 358, 171], "900 K": [804, 606, 408, 214]}, "third": {"300 K": [692, 495, 309, 142], "600 K": [786, 588, 391, 196], "900 K": [831, 632, 434, 238]}}, "conductivity_over_relaxation_time_1e18_per_ohm_m_s": {"300 K": [0.021, 0.21, 2.1, 19], "600 K": [0.016, 0.16, 1.6, 14], "900 K": [0.012, 0.12, 1.2, 11]}, "conductivity_over_relaxation_time_by_axis_1e18_per_ohm_m_s": {"best conducting": {"300 K": [0.026, 0.26, 2.5, 21], "600 K": [0.018, 0.18, 1.8, 16], "900 K": [0.013, 0.13, 1.3, 12]}, "second": {"300 K": [0.025, 0.25, 2.4, 20], "600 K": [0.018, 0.18, 1.7, 15], "900 K": [0.012, 0.12, 1.2, 11]}, "third": {"300 K": [0.013, 0.13, 1.3, 15], "600 K": [0.012, 0.12, 1.2, 12], "900 K": [0.01, 0.1, 0.99, 9.4]}}, "fermi_level_below_the_valence_band_top_eV": {"300 K": [-0.12, -0.06, 0.0, 0.09], "600 K": [-0.32, -0.2, -0.08, 0.05], "900 K": [-0.55, -0.38, -0.2, -0.01]}, "conductivity_mass_in_electron_masses": {"300 K": [1.3, 1.3, 1.3, 1.5], "600 K": [1.8, 1.8, 1.8, 2.0], "900 K": [2.4, 2.4, 2.4, 2.6]}, "seebeck_mass_in_electron_masses": {"300 K": [3.8, 3.8, 4.0, 4.5], "600 K": [4.1, 4.1, 4.1, 4.0], "900 K": [4.0, 4.0, 4.0, 3.9]}, "highest_power_factor_over_relaxation_time_1e10_W_per_m_K2_s": {"300 K": 28, "600 K": 46, "900 K": 54}, "doping_at_that_power_factor_per_cm3": {"300 K": 7e+20, "600 K": 1e+21, "900 K": 1e+21}, "seebeck_coefficient_at_that_power_factor_microvolt_per_K": {"300 K": 142, "600 K": 181, "900 K": 224}, "gap_of_these_bands_eV": 3.46}, "ground_state": {"method": "r²SCAN", "program": "dft", "energy_above_hull_meV_per_atom": 0, "magnetic_order": "none"}, "notes_on_the_results": {"notes": ["The bands are r²SCAN's, corrected by a fit to HSE06's own levels at 53 k-points. Near the edges the fit misses a point that is left out of it by about 8 meV, on average.", "The bands have a gap of 3.46 eV, against a gap of 2.59 eV in r²SCAN with spin–orbit coupling. HSE06 places f bands only roughly, so these results would be unreliable if the narrow f bands of La lay near a band edge, which this calculation doesn't tell.", "Within 0.3 eV of their top, the valence bands have maxima at the zone-boundary point k = (0.5, 0.5, 0) (2 valleys), at the zone-boundary point k = (0, 0, 0.5) (one valley, 0.03 eV lower), at the zone-boundary point k = (1, 0, −0.5) (one valley, 0.04 eV lower), at the zone-boundary point k = (0.5, 0.5, 0) (2 valleys, 0.18 eV lower) and further off at other points. Here k is in the reciprocal axes of the conventional cell. Valleys with a barrier of under 15 meV between them count as one.", "The highest power factor is sought among the dopings of 10¹⁷ to 10²¹ per cm³ that give the coefficient the carriers' own sign, and leave the Fermi level within 0.5 eV of the gap. At 600 and 900 K it is still rising at one of those limits."], "on_the_method": {"known_error": "In our only tests with gaps over 1 eV in r²SCAN, on three oxides and TiCoSb, whose gaps reach 2.2 eV, it fell short of all 14 measured coefficients, typically by a third."}}, "run_times": {"this_property": ["r²SCAN+SOC single point with band energies, 7 runs (10 atoms, 60 k-points): from 10 s (bands at 10 k-points) to 31 s (bands at 114 k-points) on 16 vCPUs (AMD EPYC), summing to 2.1 min.", "Gaussian-process model of a hybrid's correction to the bands, 3 runs: 2 to 3 s each on 4 vCPUs (AMD EPYC), summing to 7 s.", "HSE06+SOC single point with band energies, 2 runs (10 atoms, 3×3×3 k-mesh, light settings): 89 s (bands at 19 k-points) and 2.0 min (bands at 24 k-points) on 16 vCPUs (AMD EPYC).", "BoltzTraP2, band interpolation and Boltzmann transport (10 atoms, 10 bands, 366 irreducible k-points): 6 s on 4 vCPUs (AMD EPYC).", "BoltzTraP2, band interpolation and search for valleys (10 atoms, 10 bands, 366 irreducible k-points): 3 s on 4 vCPUs (AMD EPYC).", "Together these used 90 vCPU-minutes."]}}